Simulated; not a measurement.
{"formula": "Cd2GeSiAs4", "space_group": "I-4", "property": "band gap under pressure", "method": {"name": "r²SCAN+rVV10, from cells of slightly less and more volume with the shape and atoms relaxed, at 0 K", "program": "dft", "known_error": "In our tests of r²SCAN on nine mostly stiff crystals without moments, the gap's dE/d ln V was on average 1.0 eV from the measured one and its dE/dP 7 meV per GPa, though a soft crystal's error per GPa can be many times that."}, "caution": "The crystal's structure or ground state is in some doubt; see the notes after the results.", "values": {"gap_slope_with_pressure_meV_per_GPa": 93.7, "gap_slope_with_log_volume_eV": -6.31, "least_direct_gap_slope_with_log_volume_eV": -6.31, "hydrostatic_bulk_modulus_GPa": 67.3}, "structure": {"cell": {"a": 5.925, "c": 11.07}, "sites": [["Cd", "2a", 0, 0, 0], ["Cd", "2c", 0, 0.5, 0.25], ["Ge", "2b", 0, 0, 0.5], ["Si", "2d", 0, 0.5, 0.75], ["As", "8g", 0.2159, 0.2557, 0.6278]], "relaxed_in": "r²SCAN+rVV10", "starting_structure": "a calculated one from the Open Quantum Materials Database"}, "ground_state": {"method": "r²SCAN+rVV10", "program": "dft", "energy_above_hull_meV_per_atom": 0, "band_gap_eV": 0.65, "magnetic_order": "none"}, "notes_on_the_results": {"notes": ["With 2% less and more volume (steps of 0.02 in ln V), and the shape and atoms relaxed, the pressure changes by +1.41 and −1.28 GPa, which is a bulk modulus of 67.3 GPa. Each 1% of volume changes a by 0.30% and c by 0.39%.", "The r²SCAN+rVV10 gap changes by +127 meV when squeezed and by −125 meV when stretched, so dE/d ln V is −6.31 eV and dE/dP is 93.7 meV per GPa.", "The gap stays direct, so the least direct gap has nearly the same slope.", "The remaining notes are on the crystal's structure and ground state.", "At its size, the gap in r²SCAN+rVV10 is typically 20 to 40% too narrow, by our tests, and can be under half the real one."]}, "run_times": {"this_property": ["r²SCAN+rVV10 relaxation in a fixed cell, 5 runs (8 atoms, 200 k-points): from 18 s (1 step) to 35 s (3 steps) on 16 vCPUs, summing to 2.0 min.", "r²SCAN+rVV10 single point with band energies, 3 runs (8 atoms, 128 k-points, bands at 44 k-points): 18 to 20 s each on 4 vCPUs (AMD EPYC), summing to 57 s.", "Together these used 36 vCPU-minutes."]}}